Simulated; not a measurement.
{"material": "amorphous SiO₂/largely crystalline HfO₂ with an oxide layer of 75% Y and 25% Nb", "family": "dipole layers between amorphous silica and largely crystalline hafnia", "design": {"dopant": "Nb", "codopant": "Y", "share": 75}, "added_cations_1e14_per_cm2": {"Nb": 1.81, "Y": 5.44}, "method": "Learned potentials made this structure. NEP89 quenched the two films, and PET-MAD relaxed them, and then, with every mass set to 25 u, melted the middle of the stack at 5000 K, held it at 3200 K for 4.5 ps, cooled it to 1400 K in 9 ps and then to 100 K, and relaxed it. r²SCAN at 500 eV (PAW, Γ point, dipole correction) then relaxed it for up to 12 steps, towards 0.12 eV/Å. Atoms tagged 0 stayed where the potentials put them, and those tagged 2 moved as one body. The undoped stacks' and crystalline oxides' values were calculated beforehand in the DFT code, with the same PAW files. A threshold shift is the vacuum step of a blank, which is the same stack with a layer of HfO₂, less this stack's.", "check_against_measurements": "This method missed its check: for six elements, differences between mean shifts were 0.32 V off, where 0.25 was allowed and predicting no change gives 0.44. That supports a large change's direction, and not its size. The other quantities are unchecked. No measured shift was compared for Nb. Measured with Y alone, in other stacks: −0.14 V for 0.1 nm of its oxide, and −0.22 V for 0.7 nm (Zheng et al., IEEE Transactions on Electron Devices, 2022).", "limits": "There is no silicon channel, gate metal or fixed charge, and the layer was put at the interface by hand. The potentials have no explicit long-range electrostatics. PET-MAD's energies favour large dipoles more than r²SCAN's do, so it probably exaggerates differences between layers. The slab's free faces can set its gap. The melt's height is fixed by an assumed volume for each oxide, which the added thickness mostly repeats.", "note": "This is one small glass. Its step scatters from glass to glass by 0.6 to 1.2 V, depending on the layer, so only the mean of many is a prediction. A state's shares are as the DFT code divides it among the atoms, and another division would give other shares.", "zero_of_the_shifts": "The blank only adds HfO₂ to HfO₂, which should shift nothing, yet its vacuum step lies 0.26 ± 0.05 V from that of the stack with no layer, for an unknown cause. So the zero of these shifts is unsure by about that much, and those from the blank were mostly more negative than the measured ones.", "threshold_shift_of_all_cells_V": {"mean": -0.374, "standard_error": 0.071, "cells": 128, "mean_from_the_stack_with_no_layer": -0.109}, "r2SCAN": {"vacuum_step_hafnia_less_silica_eV": -1.584, "slab_gap_eV": 3.134, "highest_filled_state_shares": {"O": 0.95, "Si": 0.03, "Hf": 0.0, "Nb": 0.0, "Y": 0.02}, "lowest_empty_state_shares": {"O": 0.38, "Si": 0.0, "Hf": 0.05, "Nb": 0.55, "Y": 0.03}, "threshold_shift_V": -0.096, "largest_force_left_eV_per_angstrom": 0.323, "dopants": {"Nb": {"effective_coordination_number": 4.48, "oxygen_bond_angstrom": 1.897, "share_of_its_oxygens_on_Si": 0.2, "share_of_its_oxygens_on_Hf": 0.6}, "Y": {"effective_coordination_number": 5.22, "oxygen_bond_angstrom": 2.284, "share_of_its_oxygens_on_Si": 0.56, "share_of_its_oxygens_on_Hf": 0.4}}, "Si_O_Si_bridges": 42, "oxygens_on_one_Si": 12, "O_O_bonds": 0}, "structure_from_the_learned_potentials": {"cell_angstrom": [10.5, 10.5, 29.0], "elements": "O O Si O O Si O Si Si O O O Si O O O O O O O O O O Si O O O O O Si Si O Si Si O O O O Si O O O O Si Si O Si Si Si O O Si Si O Si O O O Si O O O Si O Si O O Si O O O Si O O Hf O O O Hf O Hf O O O O O O Hf O O Hf O O O O O Hf O Hf O Hf O Hf O Hf Hf O Hf Hf Hf O Hf O O Hf O O Hf O Hf O Hf O O O O O O O O Hf Hf O Hf O O O O Hf O Hf O O O O O Nb O O O O O Y O O Y Y O O Y O O Y Nb O Y", "tags": "1011100100000111101111000110011001011110001000101000001011010010000110101212212112111221121111211222112222122221212121221122122111121112222112121111111111111111111111", "positions_angstrom": [[6.864, 7.64, 11.459], [4.267, 9.809, 8.686], [2.229, 7.175, 10.811], [10.272, 2.514, 13.74], [1.075, 10.002, 13.471], [1.011, 0.326, 6.639], [6.202, 9.382, 6.766], [7.73, 0.16, 11.674], [4.406, 6.244, 7.107], [1.91, 1.123, 5.537], [3.037, 5.492, 7.498], [6.726, 3.792, 5.078], [10.164, 8.204, 6.526], [0.927, 6.543, 10.101], [8.925, 0.803, 12.564], [3.559, 9.101, 14.224], [6.628, 9.942, 12.684], [7.624, 4.59, 7.496], [2.639, 8.32, 9.762], [8.528, 3.172, 11.649], [2.902, 1.624, 13.537], [2.315, 0.349, 10.458], [8.337, 10.475, 7.756], [10.288, 6.881, 9.067], [7.386, 8.302, 8.805], [2.266, 3.937, 9.31], [8.453, 9.536, 10.793], [5.408, 3.419, 7.36], [9.9, 5.67, 8.061], [4.446, 7.784, 14.875], [6.984, 8.277, 12.956], [10.489, 1.35, 7.344], [3.357, 1.663, 6.064], [2.455, 4.22, 10.923], [8.288, 2.269, 6.424], [2.092, 7.871, 12.269], [3.629, 3.617, 11.973], [2.457, 3.927, 14.637], [7.91, 8.072, 10.288], [9.252, 4.658, 5.574], [2.946, 2.609, 7.345], [0.332, 9.541, 5.913], [5.794, 7.858, 13.947], [2.288, 4.052, 7.673], [7.985, 3.82, 6.106], [8.599, 2.178, 9.06], [7.7, 2.677, 10.328], [4.647, 9.438, 7.145], [2.725, 9.881, 9.25], [0.233, 6.815, 5.891], [1.908, 10.267, 7.863], [6.268, 4.406, 8.349], [8.918, 1.454, 7.662], [4.84, 5.424, 5.742], [8.803, 2.4, 13.108], [10.433, 8.205, 8.14], [3.016, 5.786, 11.032], [6.618, 3.771, 9.8], [7.622, 9.087, 7.419], [9.064, 6.999, 10.145], [4.16, 0.255, 6.292], [5.475, 5.844, 8.316], [1.99, 8.677, 13.663], [4.175, 7.852, 6.898], [10.364, 5.351, 6.529], [8.543, 8.26, 6.366], [1.026, 4.237, 6.672], [3.455, 3.225, 13.559], [4.991, 2.921, 14.069], [4.233, 2.712, 5.148], [6.933, 1.313, 10.872], [5.255, 3.833, 5.763], [5.302, 0.787, 16.005], [6.671, 0.776, 23.862], [6.943, 2.472, 19.844], [6.674, 4.276, 23.872], [1.42, 0.774, 23.862], [8.085, 4.123, 19.487], [2.715, 9.517, 23.493], [8.136, 0.828, 19.917], [6.985, 5.961, 19.735], [9.441, 2.524, 22.103], [5.542, 0.72, 20.308], [5.065, 7.974, 16.375], [2.844, 7.669, 19.907], [9.112, 7.776, 23.914], [6.719, 6.023, 21.91], [4.391, 4.227, 18.426], [5.609, 4.274, 20.243], [6.716, 9.526, 21.905], [1.646, 5.967, 19.76], [0.326, 0.8, 20.137], [7.585, 9.609, 15.519], [5.548, 7.896, 20.13], [6.72, 2.533, 21.908], [2.901, 2.42, 18.074], [9.456, 4.458, 17.86], [1.468, 6.02, 21.91], [2.718, 2.52, 23.496], [6.672, 7.777, 23.863], [7.024, 9.515, 19.878], [2.992, 6.078, 17.841], [7.967, 9.523, 23.489], [4.188, 9.519, 22.103], [0.054, 0.774, 22.389], [7.968, 2.522, 23.492], [0.359, 4.288, 20.253], [7.968, 6.023, 23.495], [2.716, 6.018, 23.498], [0.053, 7.773, 22.389], [3.861, 7.77, 23.92], [4.146, 0.847, 18.702], [3.866, 4.269, 23.922], [0.196, 4.421, 16.223], [5.302, 7.771, 22.392], [0.339, 7.749, 20.257], [4.19, 6.021, 22.109], [9.686, 0.656, 18.325], [1.419, 7.77, 23.865], [0.057, 4.274, 22.393], [0.263, 6.073, 18.26], [1.742, 9.474, 19.809], [9.112, 0.771, 23.914], [9.439, 9.524, 22.097], [2.855, 4.293, 19.815], [3.86, 0.765, 23.916], [1.47, 2.53, 21.909], [0.357, 9.435, 18.347], [3.206, 9.557, 18.27], [2.798, 0.824, 20.127], [4.281, 7.728, 18.438], [5.307, 4.273, 22.396], [9.467, 7.781, 16.418], [1.535, 2.596, 19.734], [10.498, 2.603, 18.218], [4.192, 2.523, 22.109], [1.466, 9.521, 21.906], [9.116, 4.271, 23.916], [5.302, 0.771, 22.39], [8.109, 7.74, 20.017], [9.562, 7.779, 18.5], [1.423, 4.273, 23.871], [8.15, 6.231, 17.972], [9.44, 6.023, 22.106], [8.264, 9.489, 18.143], [10.318, 0.614, 16.306], [6.53, 3.842, 15.358], [8.365, 8.029, 13.708], [1.222, 7.851, 14.83], [5.505, 6.014, 18.397], [7.555, 2.511, 14.115], [7.954, 3.921, 16.576], [9.911, 9.343, 14.999], [5.077, 4.136, 16.483], [5.749, 9.797, 18.248], [7.457, 7.212, 15.856], [0.844, 2.493, 15.648], [5.494, 2.444, 18.458], [7.893, 1.479, 17.436], [1.856, 5.887, 15.828], [6.846, 5.468, 14.673], [3.582, 6.495, 14.705], [4.889, 0.698, 13.947], [6.846, 0.105, 16.847], [1.191, 3.456, 11.548], [1.232, 1.355, 12.038]]}, "structure_after_r2SCAN": {"cell_angstrom": [10.5, 10.5, 29.0], "elements": "O O Si O O Si O Si Si O O O Si O O O O O O O O O O Si O O O O O Si Si O Si Si O O O O Si O O O O Si Si O Si Si Si O O Si Si O Si O O O Si O O O Si O Si O O Si O O O Si O O Hf O O O Hf O Hf O O O O O O Hf O O Hf O O O O O Hf O Hf O Hf O Hf O Hf Hf O Hf Hf Hf O Hf O O Hf O O Hf O Hf O Hf O O O O O O O O Hf Hf O Hf O O O O Hf O Hf O O O O O Nb O O O O O Y O O Y Y O O Y O O Y Nb O Y", "tags": "1011100100000111101111000110011001011110001000101000001011010010000110101212212112111221121111211222112222122221212121221122122111121112222112121111111111111111111111", "positions_angstrom": [[6.727, 7.508, 11.248], [4.267, 9.809, 8.686], [2.189, 7.18, 10.76], [10.21, 2.358, 13.533], [0.738, 10.117, 13.166], [1.011, 0.326, 6.639], [6.202, 9.382, 6.766], [7.456, 0.112, 11.591], [4.406, 6.244, 7.107], [1.91, 1.123, 5.537], [3.037, 5.492, 7.498], [6.726, 3.792, 5.078], [10.164, 8.204, 6.526], [0.999, 6.454, 9.962], [8.479, 0.692, 12.71], [3.176, 9.192, 14.014], [6.193, 9.85, 12.317], [7.624, 4.59, 7.496], [2.636, 8.34, 9.751], [8.494, 3.053, 11.582], [2.758, 1.601, 13.471], [2.331, 0.389, 10.42], [8.337, 10.475, 7.756], [10.288, 6.881, 9.067], [7.386, 8.302, 8.805], [2.291, 3.942, 9.301], [8.345, 9.509, 10.84], [5.408, 3.419, 7.36], [9.9, 5.67, 8.061], [4.053, 7.831, 14.531], [6.558, 8.224, 12.682], [10.489, 1.35, 7.344], [3.357, 1.663, 6.064], [2.392, 4.299, 10.896], [8.288, 2.269, 6.424], [1.789, 7.889, 12.144], [3.497, 3.547, 11.903], [2.317, 3.918, 14.525], [7.899, 8.04, 10.269], [9.252, 4.658, 5.574], [2.946, 2.609, 7.345], [0.332, 9.541, 5.913], [5.256, 7.759, 13.457], [2.288, 4.052, 7.673], [7.985, 3.82, 6.106], [8.599, 2.178, 9.06], [7.64, 2.641, 10.274], [4.647, 9.438, 7.145], [2.729, 9.894, 9.24], [0.233, 6.815, 5.891], [1.908, 10.267, 7.863], [6.268, 4.406, 8.349], [8.918, 1.454, 7.662], [4.84, 5.424, 5.742], [8.697, 2.329, 13.048], [10.433, 8.205, 8.14], [3.022, 5.833, 11.073], [6.599, 3.783, 9.797], [7.622, 9.087, 7.419], [9.128, 7.044, 10.196], [4.16, 0.255, 6.292], [5.475, 5.844, 8.316], [1.608, 8.792, 13.461], [4.175, 7.852, 6.898], [10.364, 5.351, 6.529], [8.543, 8.26, 6.366], [1.026, 4.237, 6.672], [3.328, 3.188, 13.501], [4.883, 2.833, 13.936], [4.233, 2.712, 5.148], [6.812, 1.297, 10.722], [5.255, 3.833, 5.763], [4.701, 0.895, 16.011], [6.355, 0.986, 23.376], [6.542, 2.624, 19.302], [6.358, 4.485, 23.385], [1.103, 0.984, 23.376], [7.737, 4.27, 19.093], [2.399, 9.726, 23.007], [7.809, 0.993, 19.558], [6.758, 6.166, 19.336], [9.125, 2.734, 21.616], [5.22, 0.903, 19.791], [4.813, 8.106, 15.939], [2.569, 7.891, 19.496], [8.796, 7.986, 23.428], [6.403, 6.232, 21.424], [4.194, 4.665, 17.947], [5.293, 4.603, 19.754], [6.4, 9.736, 21.418], [1.408, 6.188, 19.266], [-0.002, 0.979, 19.711], [6.869, 10.233, 14.878], [5.25, 8.052, 19.752], [6.404, 2.742, 21.422], [2.194, 2.221, 17.402], [9.281, 4.673, 17.593], [1.151, 6.23, 21.424], [2.402, 2.73, 23.01], [6.355, 7.987, 23.377], [6.672, 9.716, 19.443], [2.814, 6.307, 17.482], [7.651, 9.732, 23.002], [3.871, 9.728, 21.616], [-0.263, 0.984, 21.902], [7.652, 2.732, 23.006], [0.008, 4.561, 19.654], [7.652, 6.233, 23.009], [2.4, 6.228, 23.011], [-0.263, 7.983, 21.903], [3.545, 7.98, 23.434], [3.747, 1.026, 18.086], [3.55, 4.478, 23.436], [-0.056, 4.474, 15.939], [4.986, 7.98, 21.906], [0.055, 7.925, 19.774], [3.874, 6.23, 21.623], [9.272, 0.87, 17.96], [1.103, 7.98, 23.379], [-0.26, 4.483, 21.906], [0.118, 6.397, 17.678], [1.422, 9.68, 19.338], [8.796, 0.98, 23.427], [9.123, 9.734, 21.61], [2.508, 4.381, 19.151], [3.544, 0.975, 23.429], [1.154, 2.74, 21.423], [-0.017, 9.687, 17.926], [2.812, 9.691, 17.771], [2.486, 1.026, 19.629], [4.034, 8.017, 18.044], [4.991, 4.482, 21.91], [8.92, 8.084, 16.031], [1.216, 2.715, 19.22], [10.103, 2.739, 17.836], [3.876, 2.732, 21.622], [1.15, 9.731, 21.42], [8.799, 4.481, 23.43], [4.985, 0.98, 21.904], [7.827, 8.014, 19.565], [9.27, 8.015, 18.05], [1.107, 4.482, 23.384], [8.028, 6.384, 17.7], [9.124, 6.233, 21.62], [7.835, 9.757, 17.634], [9.727, 0.789, 15.948], [6.365, 3.985, 15.018], [7.841, 8.116, 13.619], [0.777, 8.027, 14.618], [5.416, 6.365, 17.855], [7.518, 2.672, 14.054], [7.705, 4.332, 16.27], [9.416, 9.586, 14.549], [4.863, 4.392, 16.094], [5.351, 9.813, 17.861], [7.047, 7.114, 15.622], [0.703, 2.506, 15.551], [4.895, 2.737, 18.11], [7.28, 1.84, 17.253], [1.433, 6.035, 15.551], [6.578, 5.547, 14.161], [3.151, 6.569, 14.455], [4.689, 0.589, 13.87], [6.459, 0.323, 16.53], [1.051, 3.653, 11.48], [1.204, 1.518, 11.888]]}, "run_times": ["melt and quench of 2 cells with the learned potential PET-MAD, 64 runs (166 atoms): 2,129 to 5,341 s each on 4 vCPUs (AMD EPYC, Intel Xeon).", "r²SCAN relaxation, 128 runs (166 atoms): 112 to 781 s each on 16 vCPUs (AMD EPYC, Intel Xeon).", "HSE06 single point, 4 runs (166 atoms): 390 to 720 s each on 16 vCPUs (AMD EPYC, Intel Xeon)."]}